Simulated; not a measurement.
{"formula": "SrTe2F10", "space_group": "C2/c", "property": "orbital make-up of the electronic states", "method": {"name": "r²SCAN+rVV10, with Löwdin's projections of the states", "program": "our DFT code", "known_error": "In our tests on 61 crystals, our DFT code and VASP agreed within 0.05 eV on a centre and 1 point on a share nine times in ten, but another choice of orbitals often changes a share by 10 to 60% of itself, and typically moves a centre by 0.1 eV, or by 0.3 for an early metal's d and 0.7 for a metal's p."}, "notes": ["Our DFT code projects the states on free atoms' orbitals, made orthogonal by Löwdin's method, and our own script averages over energy, so counts and shares are approximate.", "A shell's centre is the mean energy of the middle 80% of its filled states, over all its element's atoms, and its marks are the means around their 10% and 90% points. Its count includes its share of the bonds, so a formally empty shell has one too.", "What a shell has below the lowest energy that is counted, as in the 2s bands of N, O and F, is left out, so its count can be short.", "Energies are from the valence-band top, and states are counted down to −12 eV, or −17 for Te 5s. A shell may have gaps between its marks, so its centre is a mean and needn't be a level. Weight in a distant band can pull a mark far out, and the centre too.", "The shares of the highest filled and the lowest empty state are means over any states that are degenerate with them. Those within 0.3 eV can differ, since a flatter band nearby can outweigh that state.", "The rest of the states lies in shells that aren't named, such as most elements' outer s, or in no orbital, as between the atoms. Most metals' empty p shells aren't projected on, so their neighbours' counts and shares take in part of that weight.", "The empty d shell of Sr is projected on for the shares, and not for the counts.", "The d shell of Sr is wide enough to take in part of the neighbours' states, so its weight in the filled states can be too high.", "These states are calculated without spin–orbit coupling, which would split Te 5p.", "The remaining notes are on the crystal's structure and ground state.", "The gap of a halide in r²SCAN+rVV10 is typically 25 to 35% too narrow, by our tests."], "values": {"filled_shells": {"Te 5s": {"electrons_per_atom": 1.6, "centre_eV": -7.34, "lower_mark_eV": -10.2, "upper_mark_eV": -0.2}, "Te 5p": {"electrons_per_atom": 1.5, "centre_eV": -4.58, "lower_mark_eV": -5.8, "upper_mark_eV": -0.3}, "F 2p": {"electrons_per_atom": 5.6, "centre_eV": -3.07, "lower_mark_eV": -5.4, "upper_mark_eV": -1.6}}, "shares_within_0.3_eV_of_the_valence_band_top_percent": {"F 2p": 60, "Te 5s": 23, "Te 5p": 14, "Sr 4d": 1, "the rest": 2}, "shares_within_0.3_eV_of_the_conduction_band_bottom_percent": {"Te 5p": 56, "F 2p": 22, "Te 5s": 7, "Sr 4d": 2, "the rest": 13}, "shares_of_the_highest_filled_state_percent": {"F 2p": 60, "Te 5s": 23, "Te 5p": 14, "Sr 4d": 1, "the rest": 2}, "shares_of_the_lowest_empty_state_percent": {"Te 5p": 56, "F 2p": 21, "Te 5s": 7, "Sr 4d": 3, "the rest": 14}}, "structure": {"cell": {"a": 16.938, "b": 4.642, "c": 9.758, "beta": 110.91}, "sites": [["Sr", "4e", 0, 0.0509, 0.25], ["Te", "8f", 0.1578, 0.4648, 0.5598], ["F", "8f", 0.0587, 0.251, 0.5502], ["F", "8f", 0.0692, 0.4181, 0.8636], ["F", "8f", 0.1055, 0.2657, 0.1567], ["F", "8f", 0.1653, 0.1006, 0.4532], ["F", "8f", 0.2019, 0.2629, 0.7459]], "relaxed_in": "r²SCAN+rVV10", "starting_structure": "a calculated one from the Open Quantum Materials Database"}, "ground_state": {"method": "r²SCAN+rVV10", "program": "our DFT code", "energy_above_hull_meV_per_atom": 0, "magnetic_order": "none"}, "run_times": {"this_property": ["Our DFT code, r²SCAN+rVV10 single point with density of states, 2 runs (26 atoms, 108 k-points, 1,014-point k-mesh for the density of states): 98 s to 1.7 min each on 16 vCPUs (AMD EPYC).", "Of these, the runs added for the analysis of the shells (methods run: r²SCAN+rVV10) used 26 vCPU-minutes.", "Of these, the runs added for the analysis of the band edges (methods run: r²SCAN+rVV10) used 27 vCPU-minutes.", "A calculation may also rest on runs that weren't added for it."]}}